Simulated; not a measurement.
{"formula": "K4Na2Si6O15", "space_group": "C2/c", "property": "point defect", "of": {"defect": "P on Si's site", "site": ["Si", "8f", 0.0665, 0.2463, 0.887]}, "method": {"name": "r²SCAN supercell at one k-point, searched from several starting structures in PBEsol, corrected for its size, and set against HSE06's band edges", "program": "VASP 6.6.1, with our DFT code for the band edges and the permittivity, and pydefect 0.10.1 for the correction"}, "notes": ["The remaining notes are on the crystal's structure and ground state.", "The gap in r²SCAN is typically 20 to 30% too narrow, by our tests."], "caution": "Some of these results are doubtful; see the notes after them.", "values": {"host_band_gap_eV": 5.99, "stable_charges": null, "transition_levels": [{"charges": "+1/0", "above_valence_band_eV": null, "below_conduction_band_eV": null}, {"charges": "0/-1", "above_valence_band_eV": null, "below_conduction_band_eV": null}], "formation_energy_with_fermi_level_at_valence_band_top_eV": {"+1": -2.46, "0": null, "-1": 6.67}, "formation_energy_with_fermi_level_in_mid_gap_eV": 0.54, "growth_for_these_energies": {"favours_the_defect": "most", "chemical_potentials_from_elements_at_0_K_eV": {"P": -0.17, "Si": -1.59}, "in_equilibrium_with": ["solid K₂Si₂O₅ (structure by analogy)", "solid K₃P₇ (structure by analogy)", "solid K₃PO₄ from the Materials Project", "solid K₂Si₄O₉ from the Materials Project"]}, "unpaired_electrons": {"+1": 0, "0": 1, "-1": 0}}, "structure": {"cell": {"a": 19.759, "b": 7.329, "c": 12.685, "beta": 117.91}, "sites": [["K", "8f", 0.0634, 0.1257, 0.1686], ["K", "8f", 0.2479, 0.3167, 0.1634], ["Na", "8f", 0.0813, 0.4121, 0.5904], ["Si", "8f", 0.0665, 0.2463, 0.887], ["Si", "8f", 0.1507, 0.1076, 0.5007], ["Si", "8f", 0.1746, 0.4531, 0.3856], ["O", "4e", 0, 0.7249, 0.25], ["O", "8f", 0.0422, 0.3157, 0.9815], ["O", "8f", 0.0867, 0.0254, 0.8961], ["O", "8f", 0.1321, 0.3089, 0.435], ["O", "8f", 0.1441, 0.1144, 0.6194], ["O", "8f", 0.1457, 0.3434, 0.9021], ["O", "8f", 0.1596, 0.4164, 0.2545], ["O", "8f", 0.234, 0.04, 0.5144]], "relaxed_in": "r²SCAN", "starting_structure": "a measured one from the Crystallography Open Database"}, "ground_state": {"method": "r²SCAN", "program": "our DFT code", "energy_above_hull_meV_per_atom": 4, "magnetic_order": "none"}, "notes_on_the_results": {"notes": ["Charges from +1 to −1 were calculated, in a supercell of 108 atoms whose images lie 10.5 Å apart. There, at one mean-value k-point, away from Γ, VASP relaxed 14 defect structures with PBEsol, and then, with r²SCAN, the best at each charge that the defect held. A relaxation stops, often at its first step in the second functional, once it is predicted to gain under 4 meV more in the first or 8 meV in the second, and that gain is counted. One that runs out of steps may have up to 50 meV left. The size correction (after Kumagai and Oba) uses a static permittivity of 5.1 to 6.9 by axis. Of three sites it is on the one that is lowest at a charge of +1, by 0.01 and 0.05 eV in PBEsol. Its other charges were started only there, and on another site its levels may differ.", "Aligned by the mean electrostatic potential, HSE06's valence-band top lies 0.82 eV below r²SCAN's, and its conduction-band bottom 0.27 eV above r²SCAN's, whose gap is 4.90 eV with the supercell's settings. Unless it is said below, a deep level stays put while those edges move, so its depth changes by that edge's shift.", "At a charge of +1, it has 4 O at 1.49 to 1.57 Å, where Si had 4 O at 1.57 to 1.66 Å. At a charge of −1, it has 3 O at 1.54 to 1.71 Å, where Si had 4 O at 1.57 to 1.66 Å (of which 1 O is now 3.20 Å away), and 2 O atoms have moved 2.0 to 2.1 Å away from the defect's site. At a charge of 0 the defect has the localised electron. 30% of its orbital is on one P, with 52% in all on two O nearby. The P's 4 bonds to O, of 1.49 to 1.57 Å, lengthen by between 0.05 and 0.31 Å. The P moves 0.26 Å relative to those neighbours.", "These energies put the crystal 4 meV per atom above its competing phases of other formulas, which is within the functional's error, so it is taken as level with them, which narrows the chemical potentials' range or fixes them.", "The following capture's numbers are only for information, and aren't settled, since the energy of one of its two charges isn't. At a charge of 0 the defect can capture a hole from the valence-band top, which frees 4.50 eV. The atoms then move, by 5.0 amu^½ Å in mass-weighted distance, and give 3.49 eV to phonons, so the emission peaks at 1.01 eV. Of that relaxation, 0.41 eV is the correction for the cell's size, mostly for the ions' polarisation beyond it. The motion and its forces are only those within the cell. By the forces that set off that motion, the phonons' mean energy is 60 meV, and so the Huang–Rhys factor is 58. That makes the band 1.08 eV wide at half its height in the cold, and 1.19 eV at 300 K. The two states' parabolas cross 0.07 eV up, which is the classical barrier to capture without light. Any error in HSE06's gap passes into these energies.", "At a charge of −1 at least one starting structure didn't settle, or rearranged the whole cell, and is left out.", "At a charge of 0 the electron is loosely trapped. In our tests such ones came out up to 1.1 eV deeper than in HSE06, so that charge's energy and levels aren't settled.", "These numbers aren't settled, and are only for information. The charges that came out stable are +1, 0 and −1. With the Fermi level at the valence-band top, the formation energy came out at 2.04 eV at a charge of 0. A localised carrier's energy is from an orbital of the distorted cell without it, and moves with its band edge from r²SCAN to HSE06. Counted from the valence-band top, the runs put the level (+1/0) at 4.50 eV and the level (0/−1) at 4.63 eV.", "O₂ is taken as no richer than at 1000 K and 1 bar, and all else is at 0 K. With the Fermi level less than 2.46 eV above the valence-band top its energy is below zero, so it would form until it had pushed the Fermi level back.", "Only the nearest neighbours are listed, so longer bonds may be left out. HSE06 often makes so wide a gap too narrow, by a few tenths of an eV or, in the widest, by over 2 eV, so levels may lie further from one edge or both than is given, and one just inside the true gap may be missed. The edges' error also passes into the formation energies of charged states, and of those with a shallow or localised carrier."], "on_the_method": {"known_error": "Twenty donors' levels were 0.15 eV from measured ones on average, but the seven deeper than 0.1 eV were 0.4 off and the worst 1.4; formation energies were 0.5 eV off for Schottky and Frenkel pairs, nearly all in halides, and a like calculation of neutral oxygen vacancies was 0.8 eV off."}}, "run_times": {"this_property": ["Our DFT code, r²SCAN single point (54 atoms, 16 k-points): 23 s on 4 vCPUs (AMD EPYC).", "Our DFT code, HSE06 single point with band energies (54 atoms, 12 k-points, bands at 2 k-points): 6.3 min on 32 vCPUs (Intel Xeon).", "Our DFT code, r²SCAN single point with band energies (54 atoms, 30 k-points, bands at 4 k-points): 27 s on 4 vCPUs (Intel Xeon 6975P-C).", "Our DFT code, r²SCAN DFPT Γ-point phonons, permittivity and Born charges with their ground state (54 atoms, 16 k-points, further k-points of its own for the field's response): 2.1 min on 16 vCPUs (AMD EPYC).", "pydefect, finite-size charge corrections, 17 runs: 2 to 4 s each on 4 vCPUs (AMD EPYC), summing to 46 s.", "Its runs, timed or not, include those on the perfect crystal, and any on an element, but not those behind its hull of competing phases."]}}